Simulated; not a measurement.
{"step": "Al(iPr-amd)(CH3)2* → Al(CH3)2* + iPr-amd*", "abbreviations": {"iPr-amd": "N,N'-diisopropylacetamidinate, C8H17N2"}, "face": "θ-CuAl₂(101)", "about": "Part of a network of reactions for the thermal atomic layer deposition of CuAl2 on itself. The slab was cut from the crystal at rev-vdW-DF2's lattice (a = 6.044, c = 4.870 Å), and is 6.3 Å thick, with its lowest 42% of atoms held and Al and Cu outermost. In rev-vdW-DF2 its surface energy is 20% above that of the lowest face that was tried, (001), at chemical potentials midway between those of the film's equilibria with its two neighbouring solids. In rev-vdW-DF2's tests of this slab with Cl, CO and an adatom, a finer k-mesh than the energies' moved an energy of adsorption by up to 0.03 eV (2.5%), a wider cell (where the site was the same) by 0.01 eV (1.1%), and more held layers by 0.11 eV (10.4%), where the percentages are of those energies' mean size. By rev-vdW-DF2's static energies this ending would take up more Al even at the film's Al-poor limit, so a lone fragment here binds to a face that would probably be partly covered. The film is taken to be this form of the crystal, though it may grow in another, or be amorphous.", "method": "Plane-wave PAW DFT in our DFT code. rev-vdW-DF2 made the structures and vibrations, from starts that learned potentials proposed, and r²SCAN+rVV10, optB88-vdW and RPBE are single points on those structures. optB88-vdW is close kin to rev-vdW-DF2, so their agreement shows little, and RPBE has no dispersion, so it binds large fragments too weakly. A star marks what is adsorbed. Each fragment is alone in its cell on a clean face, where a film that grows is crowded and rough. Energies are electronic, with no zero-point energy unless they say so. The slab is Al64Cu32, with its lowest 40 atoms held, in a cell of 1.88 nm² by 25 Å, with a dipole correction. Its k-mesh is 2×2 shifted for structures and 2×2 shifted for energies, which are extrapolated from a Gaussian smearing of 0.2 eV. Each energy had a search for lower electronic states. rev-vdW-DF2's also tested for a magnet, and the other methods have spin only where it found one. Wavenumbers are with the slab held still, so by the reduced mass the stretch of a bond to one of its atoms is too low, by up to about half where that atom is much the lighter. Reactants and products are each at their lowest found, and apart, from runs that aren't among those timed here. Free molecules and solids were relaxed in rev-vdW-DF2 too, in cells and meshes of their own, and each method has one cutoff for them and the slab. Atoms count as bonded within 1.22 times the sum of their covalent radii plus 0.1 Å, and hollows of different stacking aren't told apart.", "search": "The learned potential PET-MAD began 32 scans, and refined the lowest, which it also tried at 24 other places. Another learned potential climbed from 32 copies of the lowest tops. DFT tried 2 of the lowest paths, and a lower one may exist. Moves between sites and conformers are taken to be faster than the step. One calculator jumped between all these structures, which is the likely cause of any warning on its trajectory's energy.", "known_errors": ["Against 15 barriers of small molecules on Ru, Rh, Ir and NiAl, derived from measurements (three are those of functionals that match molecular beams, one of them RPBE), the mean absolute error was 0.41 eV (46% of the mean size) in rev-vdW-DF2, 0.50 (55%) in r²SCAN+rVV10, 0.35 (39%) in optB88-vdW and 0.16 (18%) in RPBE. On average rev-vdW-DF2 put the 7 from the gas 0.56 eV (77%) too low, the 5 splittings on the surface 0.29 eV (31%) too low and the 3 recombinations 0.28 eV (22%) too high. In rev-vdW-DF2, 29 differences between them of over 0.2 eV (0.87 on average) were 58% off, and 86% had the right sign. So rev-vdW-DF2 missed our pass mark (0.2 eV and 25%, with differences under 50% off and 85% right in sign). RPBE met it. Trends between faces are barely tested. No measured case had a halogen, a precursor or a large ligand, or was on Mo or a silicide.", "In all 26 whole reactions that were checked against tabulated enthalpies (of metal halides, carbonyls and RuO₄), all four methods put the way from the gaseous precursor to the film too far uphill, by a mean 1.6 to 1.9 eV a molecule (47% to 57% of the mean size). Their spread doesn't show this error, and how it's shared among the steps is unknown.", "A random 162 steps were searched again on PET-MAD alone, about three times as hard and from another seed. In rev-vdW-DF2 its top was over 0.1 eV lower (about 14% of a typical barrier) in 24, and that much higher in 11. Only 10 of the lower ones were converged saddles that lead to the products, and those were at most 0.5 eV lower.", "As a test of the program alone, VASP made r²SCAN+rVV10 single points on the same structures for 1099 steps of smaller fragments without spin. Its barriers differed from our DFT code's by a mean 0.004 eV (0.6% of their mean size), and by at most 0.03."], "outcome": "The top is a saddle that was converged on DFT's forces, with a negative curvature along its mode. DFT relaxations from its two sides gave the structures before and after it. Those could stop at 0.05 eV/Å, so either may be a shelf and no true minimum.", "top_above_the_reactants_eV": {"rev-vdW-DF2": 0.18, "r²SCAN+rVV10": 0.16, "optB88-vdW": 0.19, "RPBE": 0.18, "range": "0.03 eV, 17% of their mean size (0.03 eV without RPBE)"}, "top_above_the_free_molecule_eV": {"rev-vdW-DF2": -0.81, "r²SCAN+rVV10": -0.99, "optB88-vdW": -0.95, "RPBE": 1.18, "range": "2.17 eV, 221% of their mean size (0.18 eV without RPBE)", "signs": "differ, but only by RPBE's"}, "reaction_energy_eV": {"rev-vdW-DF2": -0.01, "r²SCAN+rVV10": -0.08, "optB88-vdW": 0.05, "RPBE": -0.27, "range": "0.32 eV, 312% of their mean size (0.13 eV without RPBE)", "signs": "differ"}, "rates": {"about": "By transition-state theory, at kT/h over the highest in free energy of the top and the two sides, with no tunnelling, diffusion or count of equivalent paths. Where two fragments meet, a constant is per site, and is to be multiplied by both coverages. The adsorbate's atoms vibrate harmonically on a rigid slab, with imaginary modes and those under 50 cm⁻¹ raised to that, which understates the entropy of what is loosely bound.", "°C": [200, 300, 400], "forward": {"rev-vdW-DF2_zero_point_change_to_the_top_eV": -0.01, "rev-vdW-DF2_prefactor_over_the_top_at_300_°C_per_s": "4.9e+12", "log10_rate_constant_per_s": {"rev-vdW-DF2": [10.9, 11.2, 11.5], "r²SCAN+rVV10": [11.1, 11.4, 11.6], "optB88-vdW": [10.8, 11.1, 11.4], "RPBE": [10.9, 11.2, 11.5], "range": [0.3, 0.3, 0.2], "range_without_RPBE": [0.3, 0.3, 0.2]}}, "backward": {"rev-vdW-DF2_zero_point_change_to_the_top_eV": 0.04, "rev-vdW-DF2_prefactor_over_the_top_at_300_°C_per_s": "1.3e+10", "log10_rate_constant_per_s": {"rev-vdW-DF2": [7.6, 8.0, 8.3], "r²SCAN+rVV10": [7.2, 7.6, 7.9], "optB88-vdW": [8.2, 8.5, 8.7], "RPBE": [5.0, 5.8, 6.4], "range": [3.2, 2.7, 2.3], "range_without_RPBE": [1.0, 0.9, 0.8]}}, "from_the_gas": {"about": "Of an ideal gas that is trapped at every collision, and then either leaves or takes this step, on 15 sites a nm².", "collisions_per_site_and_s_at_10_Pa": [5700.0, 5200.0, 4800.0], "log10_chance_per_collision": {"rev-vdW-DF2": [-0.1, -0.9, -1.7], "r²SCAN+rVV10": [0.0, -0.1, -0.5], "optB88-vdW": [0.0, -0.1, -0.7], "RPBE": [-20.6, -18.3, -16.6], "range": [20.6, 18.2, 16.1], "range_without_RPBE": [0.1, 0.8, 1.2]}}}, "in_rev-vdW-DF2": {"apart": {"Al(iPr-amd)(CH3)2*": "Al to 1 Al and 1 Cu; C to 1 Al; N to 1 Al (×2)", "Al(CH3)2*": "Al to 1 Al and 1 Cu", "iPr-amd*": "C to 1 Al; N to 1 Al and 1 Cu; N to 1 Al"}, "along_the_path": {"before": {"eV_against_the_top_on_the_structures_mesh": -0.18, "parting_Al1–N15_Å": 2.09, "bonded": "Al to 1 Al and 1 Cu; C to 1 Al; N to 1 Al (×2)"}, "top": {"eV_against_the_top_on_the_structures_mesh": 0.0, "parting_Al1–N15_Å": 2.87, "bonded": "Al to 1 Al and 1 Cu; C to 1 Al; N to 1 Al (×2)"}, "after": {"eV_against_the_top_on_the_structures_mesh": -0.08, "parting_Al1–N15_Å": 3.94, "bonded": "Al to 1 Al and 1 Cu; C to 1 Al; N to 1 Al; N to 1 Al and 1 Cu"}}, "at_the_top": {"bonds_to_the_slab_Å": {"Al1–Cu(s)": [2.45], "Al1–Al(s)": [3.02], "C14–Al(s)": [2.43], "N15–Al(s)": [2.0], "N26–Al(s)": [1.99]}, "own_bonds_Å": {"Al1–C2": 1.98, "Al1–C6": 1.99, "C10–C14": 1.5, "C14–N15": 1.36, "N15–C16": 1.48, "C16–C18": 1.53, "C16–C22": 1.53, "C14–N26": 1.33, "N26–C27": 1.47, "C27–C29": 1.53, "C27–C33": 1.53}, "bader_charge_e": -0.48, "bader_charges_e": {"Al1": 1.99, "C2": -0.69, "C6": -0.72, "C10": 0.02, "C14": 0.96, "N15": -1.35, "C16": 0.33, "C18": 0.02, "C22": 0.01, "N26": -1.35, "C27": 0.35, "C29": 0.02, "C33": 0.01}, "work_function_eV": {"clean": 4.58, "with_it": 3.96}, "d_band_centre_of_the_bonded_atoms_when_clean_eV": -3.3, "largest_move_of_a_slab_atom_Å": 0.42, "wavenumbers_cm-1": "80i 48 52 62 69 81 94 111 119 123 126 134 136 145 164 178 186 194 214 217 223 235 260 270 279 312 316 363 395 402 425 463 545 562 577 588 593 634 647 678 705 773 787 859 896 899 912 923 928 984 1009 1055 1108 1116 1120 1130 1146 1157 1165 1192 1285 1295 1304 1314 1341 1347 1351 1366 1368 1385 1388 1393 1396 1402 1418 1427 1428 1431 1431 1438 1446 1450 1454 1458 1496 2821 2821 2899 2917 2930 2937 2941 2949 2970 2972 2983 2995 2999 3000 3003 3003 3016 3018 3020 3039 3050 3057 3076", "structure_Å": "Al1 0.00 0.00 2.04; C2 -1.38 -0.21 3.44; H3 -2.36 -0.56 3.09; H4 -1.06 -0.85 4.28; H5 -1.52 0.80 3.86; C6 1.50 1.13 2.69; H7 2.44 1.12 2.13; H8 1.72 0.90 3.75; H9 1.13 2.17 2.66; C10 -0.11 -3.65 4.19; H11 0.06 -4.72 4.35; H12 0.66 -3.08 4.72; H13 -1.08 -3.40 4.62; C14 -0.09 -3.33 2.72; N15 0.94 -2.71 2.08; C16 2.35 -2.94 2.49; H17 2.91 -2.80 1.54; C18 2.91 -1.92 3.47; H19 3.97 -2.17 3.69; H20 2.89 -0.91 3.05; H21 2.37 -1.91 4.43; C22 2.63 -4.38 2.94; H23 2.10 -5.11 2.32; H24 3.71 -4.58 2.85; H25 2.35 -4.55 3.99; N26 -1.08 -3.58 1.88; C27 -2.39 -4.15 2.21; H28 -2.84 -4.35 1.22; C29 -3.33 -3.18 2.93; H30 -2.97 -2.90 3.92; H31 -4.32 -3.66 3.05; H32 -3.49 -2.27 2.34; C33 -2.32 -5.51 2.92; H34 -1.52 -6.14 2.49; H35 -2.14 -5.41 4.00; H36 -3.27 -6.03 2.79; Cu(s) -0.65 -0.43 -0.28; Al(s) -0.77 2.06 -0.03; Al(s) -0.08 -2.76 0.36"}}, "notes": ["Whatever has over nine atoms other than H is in a wider cell than the rest. Each energy is taken against its own cell's clean slab.", "In RPBE the reactant lies above the free molecule at this structure, so that method's rates here mean little.", "No barrier was sought between the gas and its adsorbed state."], "run_times": ["a search for a fragment's poses with the learned potential PET-MAD (132 atoms): 2,271 s on 16 vCPUs (Intel Xeon).", "a search for a step's saddles with the learned potential PET-MAD (132 atoms): 2,105 s on 16 vCPUs (Intel Xeon).", "rev-vdW-DF2 search for a saddle and its ends in our DFT code, with the learned potential PET-MAD choosing the steps (132 atoms): 932 s on 16 vCPUs (AMD EPYC).", "rev-vdW-DF2 relaxation of a slab in our DFT code (96 atoms): 142 s on 16 vCPUs (Intel Xeon).", "rev-vdW-DF2 single point on a slab in our DFT code, with a search for lower electronic states, 3 runs (96 to 132 atoms): 40 to 321 s each on 16 vCPUs (Intel Xeon).", "r²SCAN+rVV10 single point on a slab in our DFT code, with a search for lower electronic states, 2 runs (96 to 132 atoms): 136 to 163 s each on 16 vCPUs (AMD EPYC, Intel Xeon).", "optB88-vdW single point on a slab in our DFT code, with a search for lower electronic states, 2 runs (96 to 132 atoms): 31 to 51 s each on 16 vCPUs (AMD EPYC).", "RPBE single point on a slab in our DFT code, with a search for lower electronic states, 2 runs (96 to 132 atoms): 27 to 41 s each on 16 vCPUs (AMD EPYC).", "searches for saddles and their ends with a learned potential, and not DFT (132 atoms): 17 s on one shared H100.", "rev-vdW-DF2 force constants of an adsorbate by finite differences in our DFT code, 6 runs (132 atoms): 834 to 2,207 s each on 16 vCPUs (AMD EPYC, Intel Xeon)."]}